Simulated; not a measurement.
{"formula": "Al7S10", "space_group": "R32", "property": "surface energy and band edges", "of": {"face": "(1 0 -1 0)", "termination": "S (out of Al3S), with half a plane of S at 0.25 Å, Al (out of AlS) at 0.53 Å, AlS2 at 1.35 Å, S at 1.49 Å, S (out of AlS) at 1.61 Å, half a plane of S at 1.86 Å, 3 Al (out of Al3S) at 2.07 Å and S at 2.58 Å beneath it as cut"}, "method": {"name": "r²SCAN on a slab, with HSE06 for the band edges that are marked so", "program": "dft", "known_error": "In our tests on ten faces, ionisation energies were on average 0.4 eV off in HSE06 and 0.8 in r²SCAN, and up to 1.1 and 1.7 too low (MgO), and seven faces' affinities 0.3 and 0.4 eV off on average, and up to 0.9 and 1.2; the surface energy is untested."}, "notes": ["The band edges are the crystal's own, and leave out the face's states in the gap.", "The cut isn't flat, but goes round some atoms.", "The cut breaks 3.8 Al–S (2.30 to 2.31 Å) bonds per nm², for the two new faces together.", "The slab is bare and stoichiometric. A learned potential (PET-OMat) chose its cut and starting positions, from which r²SCAN relaxed it, with its middle held. A reconstruction may have been missed.", "The remaining notes are on the crystal's structure and ground state.", "The gap in r²SCAN is typically 20 to 30% too narrow, by our tests."], "caution": "Some of these results are doubtful; see the notes after them.", "structure": {"cell": {"a": 12.859, "c": 16.184}, "sites": [["Al", "6c", 0, 0, 0.0795], ["Al", "18f", 0.0087, 0.5931, 0.7491], ["Al", "18f", 0.0771, 0.8832, 0.273], ["S", "6c", 0, 0, 0.3213], ["S", "9d", 0.4255, 0, 0], ["S", "9e", 0.8112, 0, 0.5], ["S", "18f", 0.0325, 0.5694, 0.387], ["S", "18f", 0.0694, 0.1884, 0.135]], "relaxed_in": "r²SCAN", "starting_structure": "a guess, made by putting other elements into another crystal's structure, and relaxing or resizing it with learned potentials", "slab": {"atoms": 170, "thickness_A": 18.6, "surface_cell": {"a": 12.86, "b": 16.18, "gamma": 90.0}}}, "values": {"surface_energy_J_per_m2": 0.31, "ionisation_energy_eV": 6.67, "electron_affinity_eV": 3.57, "ionisation_energy_hse06_eV": 7.1, "electron_affinity_hse06_eV": 3.42, "gap_at_face_eV": 2.53, "filled_surface_states_above_valence_top_eV": 0.13, "empty_surface_states_below_conduction_bottom_eV": 0.44, "tensile_surface_stress_averaged_over_directions_N_per_m": 0.0, "outer_atoms_move_out_from_slab_middle_A": {"S": 0.12}}, "ground_state": {"method": "r²SCAN", "program": "dft", "energy_above_hull_meV_per_atom": 10, "magnetic_order": "none"}, "notes_on_the_results": {"notes": ["Relaxing forms new Al–S bonds of 2.38 Å in place of severed ones.", "It moves S atoms by up to 1.2 Å, so the values are of a face that has rearranged, and may no longer end as it was cut.", "The gap at the face isn't converged with thickness: a thinner slab's is at most 2.17 eV."]}, "run_times": {"this_property": ["The learned potential PET-OMat, first guess at the structure, which DFT may not use (34 atoms): 10 s on 4 vCPUs (AMD EPYC).", "The learned potential PET-OMat, screening and relaxations of candidate slabs, 5 runs: from 89 s (at most 128 atoms, 1 face) to 4.8 min (at most 128 atoms, 10 faces) on 16 vCPUs, summing to 13 min.", "r²SCAN single point, 19 runs: from 11 s (68 atoms, 2 k-points, cell with vacuum) to 8.8 min (170 atoms, 18 k-points, cell with vacuum) on 16 vCPUs, summing to 36 min.", "r²SCAN single point, 4 runs (34 atoms): from 21 s (24 k-points) to 34 s (18 k-points) on 4 vCPUs, summing to 1.8 min.", "r²SCAN relaxation in a fixed cell, 7 runs (cell with vacuum): from 35 s (68 atoms, 4 k-points, 6 steps) to 5.0 min (170 atoms, 8 k-points, 6 steps) on 16 vCPUs (AMD EPYC), summing to 15 min.", "r²SCAN single point with band energies, 3 runs (cell with vacuum): from 1.8 min (102 atoms, 6 k-points, bands at 14 k-points) to 9.2 min (170 atoms, 18 k-points, bands at 10 k-points) on 16 vCPUs (AMD EPYC), summing to 16 min.", "r²SCAN single point with band energies, 2 runs (34 atoms, bands at 1 k-point): 8 s (2×2×2 k-mesh) and 15 s (3×3×3 k-mesh) on 4 vCPUs (AMD EPYC).", "HSE06 single point with band energies (34 atoms, 2×2×2 k-mesh, bands at 2 k-points): 36 s on 16 vCPUs (AMD EPYC).", "HSE06 single point, 3 runs (cell with vacuum): from 45 s (68 atoms, 2 k-points) to 4.1 min (102 atoms, 3 k-points) on 16 vCPUs (AMD EPYC), summing to 6.4 min.", "Together these used 23 vCPU-hours.", "These runs were for 5 cuts of its faces together."]}}